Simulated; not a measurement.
{"formula": "Ti6WSn", "space_group": "Amm2", "property": "magnetic moments under pressure", "method": {"name": "r²SCAN, from cells of slightly less and more volume with the shape and atoms relaxed, at 0 K", "program": "dft", "known_error": "In our tests of r²SCAN on three strongly magnetic metals, the net moment's fall with pressure was within 12% of the measured one in two of them, but three times too small in YFe₂, and in 29 crystals whose d ln m/d ln V was 1 or more, another meta-GGA found no magnetic order in half, and typically differed by a factor of two in the rest."}, "notes": ["The values leave out spin–orbit coupling.", "The remaining notes are on the crystal's structure and ground state.", "r²SCAN can give a metal moments that are too large, or that the real one lacks, and can choose the wrong order."], "structure": {"cell": {"a": 4.457, "b": 6.689, "c": 9.296}, "sites": [["Ti", "2a", 0, 0, 0], ["Ti", "2b", 0.5, 0, 0.2303], ["Ti", "4d", 0, 0.2281, 0.2476], ["Ti", "4e", 0.5, 0.2333, 0.49], ["W", "2a", 0, 0, 0.4942], ["Sn", "2b", 0.5, 0, 0.7475]], "relaxed_in": "r²SCAN", "starting_structure": "a calculated one from the Alexandria database"}, "values": {"log_moment_slope_with_log_volume": 2.82, "hydrostatic_bulk_modulus_GPa": 126}, "ground_state": {"method": "r²SCAN", "program": "dft", "energy_above_hull_meV_per_atom": 66, "magnetic_order": "antiferromagnetic"}, "notes_on_the_results": {"notes": ["With 2% less and more volume (steps of 0.02 in ln V), and the shape and atoms relaxed, in the same magnetic order, the pressure changes by +2.63 and −2.41 GPa, which is a bulk modulus of 126 GPa. Each 1% of volume changes a by 0.39%, b by 0.26% and c by 0.35%.", "The integral of the spin density's size, which is 0.57 μB per atom, changes by −5.54% when squeezed and by +5.76% when stretched, so d ln m/d ln V is 2.82."]}, "run_times": {"this_property": ["r²SCAN relaxation in a fixed cell, 8 runs (16 atoms, 320 k-points, spin-polarised): from 76 s (3 steps) to 3.1 min (4 steps) on 16 vCPUs (Intel Xeon), summing to 16 min."]}}